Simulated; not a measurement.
{"formula": "Rb2TcBr6", "space_group": "Fm-3m", "property": "magnetic ground state among collinear orders", "method": {"name": "r²SCAN+rVV10", "program": "dft", "known_error": "On insulators without a U in our tests, it told rightly whether a magnet has a net moment or is an antiferromagnet in 124 of 135, missed measured ordered moments by 0.4 μB on average, and gave an order to 9 of 22 that really have none. Its competing phases and elements may have used any of our builds. Put on one zero, their energies agreed within 0.13 meV per atom in nine of ten, but about one magnetic run in fifty ended in another state."}, "notes": ["The moments are spins alone, and a site's is that within a sphere whose radius is about 0.4 of its atom's shortest bond. That holds only a third to three quarters of a 4d or 5d ion's spin.", "Without a U, the gap in r²SCAN+rVV10 of a compound with moments on an open d shell can be several times too narrow."], "caution": "Some of these results are doubtful; see the notes after them.", "structure": {"cell": {"a": 10.409}, "sites": [["Rb", "8c", 0.25, 0.25, 0.25], ["Tc", "4a", 0, 0, 0], ["Br", "24e", 0.242, 0, 0]], "relaxed_in": "r²SCAN+rVV10", "starting_structure": "a calculated one, made by putting other elements into a structure from the Materials Project or the Crystallography Open Database and relaxing it with the learned potential PET-OMat"}, "values": {"magnetic_order": "antiferromagnetic", "kind_of_order_is_decided_in_this_method": true, "net_moment_μB_per_formula_unit": 0.0, "site_moments_μB": {"Tc": [2.2, -2.2], "Br": [0.03, -0.03]}, "list_of_orders": [{"order": "the ground state's order (spins opposed in 2/3 of the Tc–Tc pairs at 7.36 Å)", "energy_meV_per_magnetic_atom": -12.8}, {"order": "spins opposed in half of the Tc–Tc pairs at 7.36 Å", "energy_meV_per_magnetic_atom": -9.7}, {"order": "parallel spins", "energy_meV_per_magnetic_atom": 0}, {"order": "no moments", "energy_meV_per_magnetic_atom": 1463}]}, "ground_state": {"method": "r²SCAN+rVV10", "program": "dft", "energy_above_hull_meV_per_atom": 0}, "notes_on_the_results": {"notes": ["By their coarse meshes of k-points, the list's energies can be several meV off.", "Spins are opposed in 2/3 of the Tc–Tc pairs at 7.36 Å and in none at 10.41 Å. The spins form alternating (100) layers, 5.2 Å apart. With its spins parallel, the net moment is 3.00 μB per formula unit, which counts the spin outside the spheres too.", "This is the lowest state found from four collinear starts. The list's distances and energies, per Tc, are from rougher runs with fewer k-points, on the structure relaxed from parallel spins. With the full k-points, and relaxed only where that promised a gain, this state lies 12.6 meV per Tc below parallel spins. Relaxing this order promised next to no gain, so its structure is the one to which the parallel start relaxed. In the list, the state at +1463 is a metal."]}}